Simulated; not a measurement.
{"conductor": "Ag (fcc)", "space_group": "Fm-3m (225)", "shape": "a free-standing (111) film", "atoms_in_the_bare_cut's_repeat": "Ag21", "nominal_thickness_nm_at_r²SCAN's_lattice": 4.98, "series": ["The (111) films of Ag (fcc)"], "about": "The ballistic conductance counts the channels that are open along the current, with the atoms at rest. It's the most that this perfect periodic structure could pass, with ideal contacts, and isn't a resistivity: a real line conducts far less once it's longer than a mean free path, and roughness can scatter its surface's states most.", "method": "Plane-wave PAW DFT in VASP, in r²SCAN, PBEsol, RPBE and PBEsol+SOC, at 450 eV, with the datasets Ag, about 15 Å of vacuum and no dipole correction. The structure is r²SCAN's, and in PBEsol and RPBE it's scaled evenly to that method's own bulk volume, without being relaxed again. PBEsol+SOC adds spin–orbit coupling to PBEsol's converged potential, without further self-consistency. The self-consistent run, which gives the work function, has a Gaussian smearing of 0.06 eV, and k-points that span 105 Å or more. In its fixed potential we took the bands and their slopes at 102 k-points in r²SCAN. Our own script then continued each level linearly across its cell of that mesh, found the chemical potential at 300 K, and averaged the number of open channels over the electrons' energies. The bulk's values are calculated likewise, along the same direction. The nominal thickness is that of a layer that holds the conductor's atoms at the bulk's mean volume for an atom. The excess energy is at 0 K, over as much of the bulk crystal as its atoms make. 1 fΩ m² is 10⁻¹⁵ Ω m², and one quantum is 77.5 µS.", "structure_found_by": "It's a flat cut through the crystal. It keeps r²SCAN's bulk lattice along its plane, in the shortest repeat. PBEsol relaxed all its atoms, both as cut and from a shaken start with no symmetry. The shaken one ended no lower, to within 7 meV, so r²SCAN then relaxed the other. Longer repeats and other packings weren't searched, so it needn't be the lowest form, and a real film might reconstruct or break up. r²SCAN's relaxation has 0.1 eV of smearing, and k-points that span 40 Å or more. With those it also tried a start with parallel moments and one with mixed signs. No moment of 0.1 μB stayed that lowers the cell by 3 meV, so the final runs start with no spin.", "tests": "Our sums gave free electrons' exact conductance within 1% in one, two and three dimensions, but they can miscount at a node or a small gap, usually upwards, unless the mesh there is very fine. Several metals' bulk conductances are within about 1% of those that a second code, our DFT code, gave by another method, and CoSi's and CuAl2's within 3%. A finer mesh moved most tested bulks' by at most about 1%. In seven films, of Cu, Ru, Mo, NiAl, MoP, CoSi and NbAs, a cutoff of 600 eV, 5 Å more vacuum, denser k-points or a finer mesh for the bands moved r²SCAN's conductance by at most 1.1%, its excess energy by 0.4% and its work function by 0.03 eV (0.7%). ", "lab_check": "The conductance hasn't been checked against measurements. The work functions missed our check, on 24 clean faces of ten elements, in films of 1.5 nm or more, against Derry, Kern and Worth's recommended values (as arXiv:1902.07811 quotes them). On average r²SCAN's were 0.28 eV (5.9%) off, PBEsol's 0.20 eV (4.2%) and RPBE's 0.41 eV (8.7%), mostly too low, where our mark was 5%. Their changes between faces were 38 to 43% off, against a mark of 35%, though about 89% had the right sign.", "results": {"r²SCAN": {"ballistic_conductance_along": {"[10-1]": {"in_quanta_of_2e2_over_h_per_nm_of_width": 57.4, "per_area_of_the_cross_section_per_fOhm_m2": 0.893, "the_bulk's_per_fOhm_m2": 0.907, "over_the_bulk's": 0.985, "quanta_with_the_chemical_potential_shifted_by_eV": {"-0.2": 56.3, "-0.1": 56.7, "+0.1": 57.7, "+0.2": 58.1}, "conductivity_over_the_bulk's_if_all_states_had_one_lifetime": 0.945}, "[1-21]": {"in_quanta_of_2e2_over_h_per_nm_of_width": 54.0, "per_area_of_the_cross_section_per_fOhm_m2": 0.84, "the_bulk's_per_fOhm_m2": 0.868, "over_the_bulk's": 0.968, "quanta_with_the_chemical_potential_shifted_by_eV": {"-0.2": 53.1, "-0.1": 53.3, "+0.1": 54.1, "+0.2": 54.4}, "conductivity_over_the_bulk's_if_all_states_had_one_lifetime": 0.945}}, "density_of_states_at_the_chemical_potential_per_eV_and_atom_of_the_conductor": 0.265, "the_bulk's_density_of_states": 0.258, "work_function_eV": 4.33, "excess_energy_eV_per_atom": 0.039, "excess_energy_per_nominal_surface_J_m2": 0.9}, "PBEsol": {"lengths_scaled_by": 0.9872, "ballistic_conductance_along": {"[10-1]": {"in_quanta_of_2e2_over_h_per_nm_of_width": 57.7, "per_area_of_the_cross_section_per_fOhm_m2": 0.91, "the_bulk's_per_fOhm_m2": 0.925, "over_the_bulk's": 0.984, "quanta_with_the_chemical_potential_shifted_by_eV": {"-0.2": 56.6, "-0.1": 57.0, "+0.1": 58.1, "+0.2": 58.4}, "conductivity_over_the_bulk's_if_all_states_had_one_lifetime": 0.937}, "[1-21]": {"in_quanta_of_2e2_over_h_per_nm_of_width": 53.9, "per_area_of_the_cross_section_per_fOhm_m2": 0.85, "the_bulk's_per_fOhm_m2": 0.886, "over_the_bulk's": 0.959, "quanta_with_the_chemical_potential_shifted_by_eV": {"-0.2": 52.8, "-0.1": 53.3, "+0.1": 54.1, "+0.2": 54.4}, "conductivity_over_the_bulk's_if_all_states_had_one_lifetime": 0.937}}, "density_of_states_at_the_chemical_potential_per_eV_and_atom_of_the_conductor": 0.268, "the_bulk's_density_of_states": 0.262, "work_function_eV": 4.57, "excess_energy_eV_per_atom": 0.042, "excess_energy_per_nominal_surface_J_m2": 1.0}, "RPBE": {"lengths_scaled_by": 1.0253, "ballistic_conductance_along": {"[10-1]": {"in_quanta_of_2e2_over_h_per_nm_of_width": 56.0, "per_area_of_the_cross_section_per_fOhm_m2": 0.85, "the_bulk's_per_fOhm_m2": 0.867, "over_the_bulk's": 0.981, "quanta_with_the_chemical_potential_shifted_by_eV": {"-0.2": 55.0, "-0.1": 55.6, "+0.1": 56.4, "+0.2": 56.9}, "conductivity_over_the_bulk's_if_all_states_had_one_lifetime": 0.953}, "[1-21]": {"in_quanta_of_2e2_over_h_per_nm_of_width": 52.9, "per_area_of_the_cross_section_per_fOhm_m2": 0.804, "the_bulk's_per_fOhm_m2": 0.829, "over_the_bulk's": 0.969, "quanta_with_the_chemical_potential_shifted_by_eV": {"-0.2": 52.3, "-0.1": 52.7, "+0.1": 53.2, "+0.2": 53.5}, "conductivity_over_the_bulk's_if_all_states_had_one_lifetime": 0.953}}, "density_of_states_at_the_chemical_potential_per_eV_and_atom_of_the_conductor": 0.282, "the_bulk's_density_of_states": 0.284, "work_function_eV": 4.16, "excess_energy_eV_per_atom": 0.025, "excess_energy_per_nominal_surface_J_m2": 0.54}, "PBEsol+SOC": {"lengths_scaled_by": 0.9872, "ballistic_conductance_along": {"[10-1]": {"in_quanta_of_2e2_over_h_per_nm_of_width": 57.7, "per_area_of_the_cross_section_per_fOhm_m2": 0.91, "the_bulk's_per_fOhm_m2": 0.925, "over_the_bulk's": 0.984, "quanta_with_the_chemical_potential_shifted_by_eV": {"-0.2": 56.6, "-0.1": 57.0, "+0.1": 58.0, "+0.2": 58.4}, "conductivity_over_the_bulk's_if_all_states_had_one_lifetime": 0.937}, "[1-21]": {"in_quanta_of_2e2_over_h_per_nm_of_width": 53.9, "per_area_of_the_cross_section_per_fOhm_m2": 0.849, "the_bulk's_per_fOhm_m2": 0.885, "over_the_bulk's": 0.959, "quanta_with_the_chemical_potential_shifted_by_eV": {"-0.2": 52.8, "-0.1": 53.3, "+0.1": 54.1, "+0.2": 54.3}, "conductivity_over_the_bulk's_if_all_states_had_one_lifetime": 0.937}}, "density_of_states_at_the_chemical_potential_per_eV_and_atom_of_the_conductor": 0.269, "the_bulk's_density_of_states": 0.263}}, "agreement_on_the_conductance_per_area": {"[10-1]": {"range_across_methods_as_percent_of_their_mean": 7, "it_is": "within 3% of the bulk's in at least one method"}, "[1-21]": {"range_across_methods_as_percent_of_their_mean": 5, "it_is": "below the bulk's in every method"}}, "inside_the_film": {"about": "In r²SCAN. The shares of the conductance along [10-1] weigh each state by its projections on the atoms' spheres, which favour d orbitals.", "layers": 21, "spacings_of_the_top_layers_in_the_bulk_and_here_A": [[2.37, 2.357], [2.37, 2.35], [2.37, 2.358]], "percent_of_the_conductance_by_layer_from_the_top": [["Ag", 4.7], ["Ag", 4.7], ["Ag", 4.7], ["Ag", 4.8], ["Ag", 4.8], ["Ag", 4.8], ["Ag", 4.8], ["Ag", 4.8], ["Ag", 4.8], ["Ag", 4.8], ["Ag", 4.8], ["Ag", 4.8], ["Ag", 4.8], ["Ag", 4.8], ["Ag", 4.8], ["Ag", 4.8], ["Ag", 4.8], ["Ag", 4.8], ["Ag", 4.7], ["Ag", 4.7], ["Ag", 4.7]], "surface_states": {"about": "States with over three quarters of their weight within 5 Å of the outermost atoms. We haven't tested which of them are topological.", "percent_of_the_conductance": 0, "percent_of_the_atoms_that_lie_there": 29}}, "structure_in_r²SCAN": {"repeat_A": [[2.9027, 0.0, 0.0], [1.4514, 2.5138, 0.0]], "currents'_directions": {"[10-1]": [1.0, 0.0, 0.0], "[1-21]": [0.0, -1.0, 0.0]}, "atoms_A": [["Ag", 2.903, 1.676, 7.585], ["Ag", 1.451, 0.838, 9.941], ["Ag", 0.0, 0.0, 12.291], ["Ag", 2.903, 1.676, 14.649], ["Ag", 1.451, 0.838, 17.017], ["Ag", 0.0, 0.0, 19.376], ["Ag", 2.903, 1.676, 21.744], ["Ag", 1.451, 0.838, 24.105], ["Ag", 0.0, 0.0, 26.468], ["Ag", 2.903, 1.676, 28.835], ["Ag", 1.451, 0.838, 31.2], ["Ag", 0.0, 0.0, 33.565], ["Ag", 2.903, 1.676, 35.932], ["Ag", 1.451, 0.838, 38.295], ["Ag", 0.0, 0.0, 40.656], ["Ag", 2.903, 1.676, 43.024], ["Ag", 1.451, 0.838, 45.383], ["Ag", 0.0, 0.0, 47.751], ["Ag", 2.903, 1.676, 50.109], ["Ag", 1.451, 0.838, 52.459], ["Ag", 0.0, 0.0, 54.815]]}, "run_times": ["r²SCAN relaxation of a bulk crystal, in VASP (1 atoms): 16 s on 16 vCPUs (Intel Xeon).", "r²SCAN bands of a bulk crystal, in VASP (1 atoms): 154 s on 16 vCPUs (AMD EPYC).", "PBEsol relaxation of a bulk crystal, in VASP, 2 runs (1 atoms): 5 to 8 s each on 16 vCPUs (Intel Xeon).", "PBEsol bands of a bulk crystal, in VASP (1 atoms): 69 s on 16 vCPUs (AMD EPYC).", "RPBE relaxation of a bulk crystal, in VASP, 2 runs (1 atoms): 6 to 12 s each on 16 vCPUs (Intel Xeon).", "RPBE bands of a bulk crystal, in VASP (1 atoms): 113 s on 16 vCPUs (Intel Xeon).", "PBEsol bands with spin–orbit coupling of a bulk crystal, in VASP (1 atoms): 325 s on 16 vCPUs (Intel Xeon).", "PBEsol relaxation of a film, in VASP, which ended unfinished (21 atoms): 9,166 s on 16 vCPUs (Intel Xeon).", "PBEsol relaxation of a film, in VASP, 2 runs (21 atoms): 798 to 6,569 s each on 16 vCPUs (AMD EPYC, Intel Xeon).", "r²SCAN relaxation of a film, in VASP (21 atoms): 17,584 s on 16 vCPUs (AMD EPYC).", "r²SCAN single point of a film, in VASP, 2 runs (21 atoms): 1,130 to 1,971 s each on 16 vCPUs (Intel Xeon).", "r²SCAN bands of a film, in VASP (21 atoms): 3,879 s on 16 vCPUs (AMD EPYC).", "r²SCAN single point of a bulk crystal, in VASP (1 atoms): 369 s on 16 vCPUs (AMD EPYC).", "PBEsol bands of a film, in VASP (21 atoms): 1,602 s on 16 vCPUs (Intel Xeon).", "PBEsol single point of a bulk crystal, in VASP (1 atoms): 97 s on 16 vCPUs (Intel Xeon).", "RPBE bands of a film, in VASP (21 atoms): 2,359 s on 16 vCPUs (Intel Xeon).", "RPBE single point of a bulk crystal, in VASP (1 atoms): 192 s on 16 vCPUs (AMD EPYC).", "PBEsol bands with spin–orbit coupling of a film, in VASP (21 atoms): 4,874 s on 16 vCPUs (AMD EPYC)."]}